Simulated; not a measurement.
{"formula": "K2SrCu3F12", "space_group": "R-3m", "property": "magnetic ground state among collinear orders", "method": {"name": "r²SCAN", "program": "dft", "known_error": "On oxides and halides that come out as metals without a U in our tests, it told rightly whether a magnet has a net moment or is an antiferromagnet in 25 of 44, and gave moments to 32 of 38 that have no magnetic order. Its competing phases and elements may have used any of our builds. Put on one zero, their energies agreed within 0.13 meV per atom in nine of ten, but about one magnetic run in fifty ended in another state."}, "notes": ["The moments are spins alone, and a site's is that within a sphere whose radius is about 0.4 of its atom's shortest bond.", "A label such as F1 counts that element's sites, in the structure's order.", "Without a U, r²SCAN can turn an insulating oxide or halide with moments into a metal.", "r²SCAN can give a metal moments that are too large, or that the real one lacks, and can choose the wrong order."], "caution": "Some of these results are doubtful; see the notes after them.", "values": {"magnetic_order": "antiferromagnetic", "kind_of_order_is_decided_in_this_method": false, "net_moment_μB_per_formula_unit": 0.0, "site_moments_μB": {"Cu": [1.08, -1.08, 1.02, -1.02], "F1": [0.13, -0.13, 0.0], "F2": [0.11, -0.11]}, "list_of_orders": [{"order": "spins opposed in 2/3 of the Cu–Cu pairs at 3.67 Å, 2/3 at 5.88 Å and 2/3 at 6.35 Å", "energy_meV_per_magnetic_atom": -19.7}, {"order": "the ground state's order (spins opposed in 2/3 of the Cu–Cu pairs at 3.67 Å, 1/3 at 5.88 Å and 2/3 at 6.35 Å)", "energy_meV_per_magnetic_atom": -14.6}, {"order": "spins opposed in 2/3 of the Cu–Cu pairs at 3.67 Å, 1/3 at 5.88 Å and 1/3 at 6.35 Å", "energy_meV_per_magnetic_atom": -10.8}, {"order": "spins opposed in 2/3 of the Cu–Cu pairs at 3.67 Å, 2/3 at 5.88 Å and 1/3 at 6.35 Å", "energy_meV_per_magnetic_atom": -10.7}, {"order": "parallel spins", "energy_meV_per_magnetic_atom": 0}]}, "structure": {"cell": {"a": 7.354, "c": 16.435}, "sites": [["K", "6c", 0, 0, 0.386], ["Sr", "3a", 0, 0, 0], ["Cu", "9d", 0.5, 0, 0.5], ["F", "18h", 0.126, 0.874, 0.1479], ["F", "18h", 0.1485, 0.8515, 0.7212]], "relaxed_in": "r²SCAN", "starting_structure": "a calculated one from the Alexandria database"}, "ground_state": {"method": "r²SCAN", "program": "dft", "energy_above_hull_meV_per_atom": 1}, "notes_on_the_results": {"notes": ["By their coarse meshes of k-points, the list's energies can be several meV off.", "The magnetic order is undecided, since the lowest states are too close to rank with confidence. One of them has a net moment of 1.4 μB per formula unit, and the values are for another. Spins are opposed in 2/3 of the Cu–Cu pairs at 3.68 Å. The pairs that F bridges at over 140° are Cu–F–Cu at 3.68 Å (142°), 2/3 opposed.", "This is the lowest state found from eight collinear starts. The list's distances and energies, per Cu, are from rougher runs with fewer k-points, on the structure relaxed from parallel spins. With the two compared states relaxed and with the full k-points, this state lies 22 meV per Cu below parallel spins. The order that is lowest in the list ends 0.3 meV per Cu above this one. The list leaves out further states, from −2.9 up.", "By our own fit to the orders' energies, the Cu–Cu pairs at 3.67 Å favour opposed spins, yet this order has 1/3 of them parallel. So a non-collinear order, which this search leaves out, may be lower on the undistorted crystal, although this order's distortion can make up for that.", "In its magnetic order, a distortion strains the crystal by up to 1.6% and shifts atoms by up to 0.09 Å, which is averaged out in the structure that is given. Before that averaging, 2/3 of Cu has 6 F (2 at 1.86, 2 at 1.93 and 2 at 1.97 Å) and 1/3 has 6 F (2 at 1.86 and 4 at 1.93 Å).", "The ground state's Fermi level lies about 0.4 eV above a gap of about 0.4 eV, with 2 electrons between them for every 36 atoms."]}}